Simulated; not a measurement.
{"formula": "Tl2Hg3S4", "space_group": "C2/c", "property": "relaxed structure and ground state", "method": {"name": "r²SCANh", "program": "dft", "in_general": "The crystal is relaxed with density functional theory in a plane-wave PAW code, using r²SCANh, a hybrid of r²SCAN with a tenth of exact exchange, with spin. DFT starts from a learned potential's guess (PET-MAD or PET-OMat) where that lies near the starting structure, and from the starting structure too where the guess goes far. A few collinear magnetic orders are tried wherever a moment survives, and the relaxation keeps the starting symmetry unless such an order lowers it. All this is at 0 K, for perfectly ordered crystals, without zero-point energy, spin–orbit coupling, a Hubbard U or long-range dispersion forces. Here r²SCAN relaxes each crystal first and searches its magnetic orders. r²SCANh then relaxes it again on a coarser k-mesh, and its energy is corrected to the usual mesh by the change that r²SCAN shows between the two. That leaves an error of about 2 meV per atom in an insulator, and up to 20 in a metal. Where both functionals give a crystal no moments and a gap of over 0.15 eV, and r²SCAN shows that the coarser mesh displaces its structure, that is corrected in the same way.", "caveats": ["Spin–orbit coupling, which is left out, may narrow this gap. In our tests on 202 insulators with thallium, pooled over methods from PBE and r²SCAN to hybrids and G₀W₀, it took 0.15 eV off the gap in the median, and up to 1.0."]}, "values": {"volume_Å3_per_atom": 26.88, "density_g_per_cm3": 7.82, "formation_energy_eV_per_atom": -0.332, "band_gap_eV": 2.48, "least_direct_gap_eV": 2.68, "magnetic_order": "none"}, "structure": {"cell": {"a": 11.793, "b": 6.721, "c": 13.352, "beta": 113.89}, "sites": [["Tl", "8f", 0.1827, 0.0732, 0.0562], ["Hg", "4e", 0, 0.1169, 0.25], ["Hg", "8f", 0.0576, 0.3932, 0.6527], ["S", "8f", 0.081, 0.3418, 0.4216], ["S", "8f", 0.1751, 0.1195, 0.7501]], "relaxed_in": "r²SCANh", "starting_structure": "a measured one from the Crystallography Open Database", "before_relaxation": {"space_group": "C2/c", "cell": {"a": 11.493, "b": 6.695, "c": 12.937, "beta": 114.98}, "sites": [["Tl", "8f", 0.174, 0.0785, 0.0494], ["Hg", "4e", 0, 0.1252, 0.25], ["Hg", "8f", 0.0616, 0.3869, 0.6522], ["S", "8f", 0.0871, 0.3527, 0.4256], ["S", "8f", 0.1787, 0.1093, 0.7566]]}}, "measured": ["Measured at an unlisted temperature: a = 11.493 Å, b = 6.695 Å, c = 12.937 Å and β = 114.98° (Johnsen et al., Chemistry of Materials, 2011; COD 4000817). The relaxed volume is 7.2% larger. In the measured cell, the relaxed fractional coordinates put every atom within 0.11 Å of its measured place."], "notes_on_the_results": {"notes": ["Relaxed Tl₂Hg₃S₄: space group C2/c, 18 atoms in the primitive cell, 26.88 Å³ per atom, 7.82 g/cm³", "Neighbours: Tl has 4 S at 2.93 to 3.27 Å and 1 Tl at 3.52 Å [TlS₄, all to one side, with angles of 75 to 162°; 1 more S at 3.71 Å]. Hg1 has 4 S (2 at 2.58 and 2 at 2.60 Å) [HgS₄ tetrahedron, angles 105 to 111°]. Hg2 has 4 S (2 at 2.35, 1 at 3.22 and 1 at 3.26 Å, the nearest two 168° apart) [HgS₄, with angles of 84 to 168°]. S1 has 3 Hg (1 at 2.35, 1 at 2.58 and 1 at 3.22 Å, the nearest two 97° apart) and 2 Tl at 3.10 and 3.27 Å. S2 has 3 Hg (1 at 2.35, 1 at 2.60 and 1 at 3.26 Å, the nearest two 101° apart) and 2 Tl at 2.93 and 3.20 Å. The shortest Hg–Hg distance is 3.39 Å and Tl–Hg 3.75 Å.", "Formation energy: −0.332 eV per atom, from hcp Tl (space group P6_3/mmc), bcc Hg (space group Im-3m; r²SCANh puts this form 12 meV per atom lower than α-Hg) and orthorhombic S₈ (space group Fddd).", "Magnetism: no moments.", "r²SCAN had relaxed the crystal to 26.89 Å³ per atom.", "Band gap (r²SCANh): 2.48 eV, indirect, from the zone-boundary point k = (0.5, 0.5, 0) to Γ. The least direct gap is 2.68 eV, at the zone-boundary point k = (0.5, 0.5, 0). Spin–orbit coupling, which is left out, may narrow this gap. In our tests on 202 insulators with thallium, pooled over methods from PBE and r²SCAN to hybrids and G₀W₀, it took 0.15 eV off the gap in the median, and up to 1.0. On this structure r²SCAN's gap is 1.93 eV, and its least direct gap is 2.17 eV. Here k is in the reciprocal axes of the conventional cell."]}, "run_times": {"this_calculation": ["r²SCAN single point, 2 runs (18 atoms): 4 s (15 k-points) and 15 s (24 k-points, spin-polarised) on 4 vCPUs (AMD EPYC).", "r²SCAN single point (18 atoms, 100 k-points): 9 s on 16 vCPUs (AMD EPYC).", "r²SCAN relaxation, 2 runs (18 atoms): 9 s (24 k-points, 7 steps) and 10 s (100 k-points, 2 steps) on 16 vCPUs (AMD EPYC).", "r²SCANh relaxation (18 atoms, 15 k-points, 5 steps): 81 s on 16 vCPUs (Intel Xeon).", "r²SCAN single point with band energies, 2 runs (18 atoms, 24 k-points): 10 s (bands at 54 k-points) and 10 s (bands at 20 k-points) on 16 vCPUs (AMD EPYC).", "r²SCANh single point with band energies (18 atoms, 24 k-points, bands at 1 k-point): 35 s on 32 vCPUs (AMD EPYC).", "Together these used 54 vCPU-minutes."]}}